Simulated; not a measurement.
{"formula": "CaY2Ge4O12", "space_group": "Cmme", "property": "electric field gradients and quadrupole couplings", "method": {"name": "r²SCAN", "program": "dft", "known_error": "In our tests on 74 crystals, 83 quadrupole couplings of various elements lay typically 10% from the measured ones, and within 25% four times in five, though small ones can be far off."}, "notes": ["The gradients are for atoms at rest. Vzz is the tensor's principal value of largest size. A coupling is the size of eQVzz/h, for the isotope's tabulated quadrupole moment Q (Stone, IAEA, INDC(NDS)-0833, 2021). A site's number counts its element's sites in the structure's order.", "The remaining notes are on the crystal's structure and ground state.", "The gap in r²SCAN is typically 20 to 30% too narrow, by our tests."], "caution": "Some of these results are doubtful; see the notes after them.", "values": {"sites": {"Ca": {"Vzz_1e21_V_per_m2": 6.01, "asymmetry": 0.32, "isotope": "43Ca", "quadrupole_coupling_size_MHz": 5.93, "highest_NQR_line_MHz": 1.26}, "Y1": {"Vzz_1e21_V_per_m2": -4.76, "asymmetry": 0.59}, "Y2": {"Vzz_1e21_V_per_m2": 15.9, "asymmetry": 0.04}, "Ge": {"Vzz_1e21_V_per_m2": -10.8, "asymmetry": 0.51, "isotope": "73Ge", "quadrupole_coupling_size_MHz": 51.0, "highest_NQR_line_MHz": 8.31}, "O1": {"Vzz_1e21_V_per_m2": 10.7, "asymmetry": 0.7, "Vzz_axis": "along a", "isotope": "17O", "quadrupole_coupling_size_MHz": 6.6, "highest_NQR_line_MHz": 1.84}, "O2": {"Vzz_1e21_V_per_m2": 9.6, "asymmetry": 0.88, "Vzz_axis": "along b", "isotope": "17O", "quadrupole_coupling_size_MHz": 5.94, "highest_NQR_line_MHz": 1.6}, "O3": {"Vzz_1e21_V_per_m2": 10.4, "asymmetry": 0.15, "Vzz_axis": "towards a neighbouring Ge", "isotope": "17O", "quadrupole_coupling_size_MHz": 6.44, "highest_NQR_line_MHz": 1.92}, "O4": {"Vzz_1e21_V_per_m2": 9.83, "asymmetry": 0.17, "Vzz_axis": "towards a neighbouring Ge", "isotope": "17O", "quadrupole_coupling_size_MHz": 6.08, "highest_NQR_line_MHz": 1.81}}}, "structure": {"cell": {"a": 14.159, "b": 14.182, "c": 5.071}, "sites": [["Ca", "4c", 0, 0, 0], ["Y", "4a", 0.25, 0, 0], ["Y", "4e", 0.25, 0.25, 0], ["Ge", "16o", 0.1141, 0.1356, 0.4959], ["O", "8m", 0, 0.1304, 0.6478], ["O", "8n", 0.126, 0.25, 0.336], ["O", "16o", 0.1224, 0.0546, 0.2465], ["O", "16o", 0.1927, 0.1347, 0.7572]], "relaxed_in": "r²SCAN", "starting_structure": "a calculated one from the Materials Project"}, "ground_state": {"method": "r²SCAN", "program": "dft", "energy_above_hull_meV_per_atom": 14, "magnetic_order": "none"}, "notes_on_the_results": {"notes": ["By Löwdin's projections, O1's p orbital along the axis of Vzz holds 1.50 electrons, and the two across it 1.78 each on average; O3's p orbital along the axis of Vzz holds 1.52 electrons, and the two across it 1.78 each on average; O4's p orbital along the axis of Vzz holds 1.53 electrons, and the two across it 1.77 each on average. These counts move charge from anions to cations, so they compare only between sites with like neighbours, and to about 0.03 electron. In our tests such counts followed large changes of a gradient, but not always those of about 10%.", "Where the asymmetry is near 1, Vzz's sign and axis say little."]}, "run_times": {"this_property": ["r²SCAN single point with electric field gradients (38 atoms, 72 k-points): 19 s on 16 vCPUs (AMD EPYC).", "r²SCAN single point (38 atoms, 72 k-points): 18 s on 16 vCPUs (AMD EPYC).", "Together these used 9.9 vCPU-minutes."]}}